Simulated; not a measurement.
{"formula": "CdVF6", "space_group": "P-1", "property": "orbital make-up of the electronic states", "method": {"name": "r²SCAN+U (U = 1 eV on V), with Löwdin's projections of the states", "program": "our DFT code", "known_error": "In our tests on eleven compounds of Cr to Ni, VASP's U, which acts on other orbitals than our DFT code's, gave the d states 1 to 9 points more of the valence edge, in one made the lowest empty state another band's, and moved the d states' centre up by up to 0.4 eV and the anion's p down by up to 0.6 in the five where those were compared, while another choice of orbitals often changes a share by 10 to 60% of itself."}, "notes": ["Our DFT code projects the states on free atoms' orbitals, made orthogonal by Löwdin's method, and our own script averages over energy, so counts and shares are approximate.", "A shell's centre is the mean energy of the middle 80% of its filled states, over all its element's atoms, and its marks are the means around their 10% and 90% points. Its count includes its share of the bonds, so a formally empty shell has one too.", "What a shell has below the lowest energy that is counted, as in the 2s bands of N, O and F, is left out, so its count can be short.", "In our tests against measurement (in arXiv:1505.05245 and arXiv:2007.11150), r²SCAN put the d states of Zn and Cd 1.6 to 3.2 eV too high.", "Energies are from the valence-band top, and states are counted down to −12 eV, or −17 for Cd 4d. A shell may have gaps between its marks, so its centre is a mean and needn't be a level. Weight in a distant band can pull a mark far out, and the centre too.", "The U lowers the filled states of the shell that it acts on and raises the empty ones, so these figures depend on its size.", "The shares of the highest filled and the lowest empty state are means over any states that are degenerate with them. Those within 0.3 eV can differ, since a flatter band nearby can outweigh that state.", "The rest of the states lies in shells that aren't named, such as most elements' outer s, or in no orbital, as between the atoms. Most metals' empty p shells aren't projected on, so their neighbours' counts and shares take in part of that weight.", "The remaining notes are on the crystal's structure and ground state.", "The crystal's structure is within 0.1 Å of space group R-3.", "In our tests on five chlorides and bromides, the gap in r²SCAN with a U was up to 1.5 eV too narrow. We have tested no fluoride, whose gap may be several eV too narrow.", "r²SCAN+U can choose the wrong magnetic order, or give one to a crystal that really has none.", "A U can give moments to a compound with one d electron that really has none, as it does the metal SrVO₃, and VO₂, whose ions really pair.", "With a U, an order of the d orbitals can distort a crystal far more than it really does."], "caution": "The crystal's structure or ground state is in some doubt; see the notes after the results.", "structure": {"cell": {"a": 5.131, "b": 5.152, "c": 5.615, "alpha": 62.72, "beta": 63.32, "gamma": 60.47}, "sites": [["Cd", "1a", 0, 0, 0], ["V", "1h", 0.5, 0.5, 0.5], ["F", "2i", 0.139, 0.417, 0.7216], ["F", "2i", 0.2793, 0.8667, 0.2703], ["F", "2i", 0.4103, 0.7157, 0.7288]], "relaxed_in": "r²SCAN+U (U = 1 eV on V)", "starting_structure": "a calculated one, made by putting other elements into a structure from the Materials Project or the Crystallography Open Database and relaxing it with the learned potential PET-OMat"}, "values": {"filled_shells": {"Cd 4d": {"electrons_per_atom": 9.9, "centre_eV": -6.68, "lower_mark_eV": -7.5, "upper_mark_eV": -4.0}, "V 3d": {"electrons_per_atom": 2.7, "centre_eV": -4.09, "lower_mark_eV": -6.5, "upper_mark_eV": -0.1}, "F 2p": {"electrons_per_atom": 5.6, "centre_eV": -4.08, "lower_mark_eV": -6.2, "upper_mark_eV": -2.8}}, "shares_within_0.3_eV_of_the_valence_band_top_percent": {"V 3d": 69, "F 2p": 28, "the rest": 3}, "shares_within_0.3_eV_of_the_conduction_band_bottom_percent": {"V 3d": 79, "F 2p": 18, "the rest": 3}, "shares_of_the_highest_filled_state_percent": {"V 3d": 67, "F 2p": 30, "Cd 4d": 1, "the rest": 2}, "shares_of_the_lowest_empty_state_percent": {"V 3d": 78, "F 2p": 16, "the rest": 6}, "other_spins_edge_below_the_valence_band_top_eV": 2.33, "other_spins_edge_above_the_conduction_band_bottom_eV": 0.73, "top_and_bottom_have_opposite_spins": false}, "ground_state": {"method": "r²SCAN+U", "program": "our DFT code", "energy_above_hull_meV_per_atom": 0, "magnetic_order": "ferromagnetic", "kind_of_order_is_decided_in_this_method": false}, "notes_on_the_results": {"notes": ["The remaining notes are on the crystal's structure and ground state.", "The crystal's relaxation began in space group R-3 with 8 atoms in the primitive cell, and didn't keep that symmetry.", "The magnetic order is undecided, since the lowest states are too close to rank with confidence.", "The gap depends on the order: in r²SCAN+U and on the same k-points, another state, with opposed spins and no net moment, has a gap that is 0.12 eV wider.", "The electrons with a U may settle in several states, and this is the lowest that a search found in this cell."]}, "run_times": {"this_property": ["Our DFT code, r²SCAN+U single point with density of states (8 atoms, 6×6×6 k-mesh, 2,028-point k-mesh for the density of states, spin-polarised): 88 s on 16 vCPUs (Intel Xeon)."]}}